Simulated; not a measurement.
{"formula": "VBr2", "space_group": "P-3m1", "property": "lattice thermal conductivity", "of": {"temperature_K": 600}, "method": {"name": "the phonons' Boltzmann equation with three-phonon, four-phonon and isotope scattering but none by spins, and wave-like tunnelling between branches, on forces from r²SCAN+U+rVV10", "program": "The DFT code, phono3py 4.13 and FourPhonon 1.3, with our own scripts for the force constants", "known_error": "In our test of r²SCAN+rVV10 near 300 K on 14 crystals of layers or chains, and none of molecules, it was typically a factor of 1.4 from the measured value, and mostly too high. None of those was a metal or a magnet, or held hydrogen."}, "notes": ["The conductivity is a mean over directions, for the perfect lattice as it is at 0 K, whether or not that survives to this temperature.", "The force constants were fitted to the forces in 48 randomly displaced supercells, with Born charges found by perturbation theory with PBEsol+U, on the crystal as relaxed in that, with a U of 2.4 eV on V.", "Across weak bonds the value is the least sure: in three layered crystals, other random supercells moved it by 11 to 24%, and the ratio of the best direction to the worst by up to 37%.", "The strongest bonds set the cubic forces' share, which says little of a loosely held atom.", "The carriers' medians are weighted by the heat that each mode carries, and that of the free path needn't be the product of the other two. These medians follow whichever modes still carry the heat, so more scattering can raise them.", "The carriers' speed along a direction is only its part that way, and the figures that name no direction are of the mean.", "Branches are counted from the lowest at each wavevector.", "The phonons' mesh has 5,733 wavevectors, and a listed mode's share of the heat is that of all its equivalent wavevectors together. The modes nearest Γ also stand for the longer waves that the mesh misses, so their shares, and those of the lowest frequencies, depend on the mesh. The four-phonon rates are sampled at random, so the lifetime and share of a mode that is scattered mostly that way can be far off.", "Tunnelling between branches is in the conductivity, and is left out of the shares of the heat and of the medians.", "The grains' walls are taken to scatter every phonon. The values by axis within one grain include tunnelling.", "The heat capacity and the diffusivity too are the vibrations' alone.", "Wavevectors q are in the reciprocal axes of the conventional cell.", "The remaining notes are on the crystal's structure and ground state.", "A non-collinear magnetic order, of which none was calculated, may be lower.", "In our tests on five chlorides and bromides, the gap in r²SCAN with a U was up to 1.5 eV too narrow.", "r²SCAN+U+rVV10 can choose the wrong magnetic order, or give one to a crystal that really has none."], "caution": "Some of these results are doubtful; see the notes after them.", "values": {"conductivity_W_per_m_K": 4.2, "conductivity_by_axis_W_per_m_K": {"a": 5.9, "b": 5.9, "c": 0.6}, "isotopically_pure_conductivity_W_per_m_K": 4.2, "conductivity_in_100_nm_grains_W_per_m_K": 3.4, "conductivity_by_axis_within_one_100_nm_grain_W_per_m_K": {"a": 4.9, "b": 4.9, "c": 0.45}, "frequency_below_which_heat_is_carried_in_100_nm_grains_cm-1": {"50%": 63, "90%": 103}, "percent_of_heat_by_the_lowest_three_branches_in_100_nm_grains": 94, "lattice_thermal_diffusivity_mm2_per_s": 2.6, "isochoric_heat_capacity_MJ_per_m3_K": 1.6, "heat_carriers": {"median_free_path_nm": 17, "median_speed_km_per_s": 2.1, "median_lifetime_ps": 6.7, "percent_of_heat_capacity_that_carries_half_the_heat": 5.8}, "heat_carriers_along_the_best_direction": {"median_speed_km_per_s": 1.7, "median_lifetime_ps": 6.6, "percent_of_heat_capacity_that_carries_half_the_heat": 3.7}, "heat_carriers_along_the_worst_direction": {"median_speed_km_per_s": 1.1, "median_lifetime_ps": 12, "percent_of_heat_capacity_that_carries_half_the_heat": 0.39}, "frequency_below_which_heat_is_carried_cm-1": {"50%": 61, "90%": 101}, "percent_of_heat_by_frequency_cm-1": {"0 to 20": 9, "20 to 40": 17, "40 to 60": 24, "60 to 80": 25, "80 to 100": 15, "100 to 120": 5, "over 120": 5}, "percent_of_heat_by_branch": {"1": 28, "2": 35, "3": 32, "4": 1, "5": 2, "6": 0, "7 to 9": 2}, "modes_that_carry_the_most_heat": [{"branch": 3, "at": "q = (1/21, 0, 0)", "equivalent_wavevectors": 6, "frequency_cm-1": 19, "speed_km_per_s": 3.8, "lifetime_ps": 39, "percent_of_heat": 1.7}, {"branch": 3, "at": "q = (1/21, 0, 1/13)", "equivalent_wavevectors": 6, "frequency_cm-1": 19, "speed_km_per_s": 3.6, "lifetime_ps": 48, "percent_of_heat": 1.5}, {"branch": 2, "at": "q = (1/21, 0, 0)", "equivalent_wavevectors": 6, "frequency_cm-1": 12, "speed_km_per_s": 2.4, "lifetime_ps": 55, "percent_of_heat": 1.0}, {"branch": 2, "at": "q = (0, 1/21, 1/13)", "equivalent_wavevectors": 6, "frequency_cm-1": 12, "speed_km_per_s": 2.2, "lifetime_ps": 78, "percent_of_heat": 0.9}, {"branch": 3, "at": "q = (1/21, 1/21, 1/13)", "equivalent_wavevectors": 12, "frequency_cm-1": 32, "speed_km_per_s": 3.6, "lifetime_ps": 16, "percent_of_heat": 0.8}, {"branch": 3, "at": "q = (0, 1/21, 1/13)", "equivalent_wavevectors": 6, "frequency_cm-1": 20, "speed_km_per_s": 3.6, "lifetime_ps": 19, "percent_of_heat": 0.6}, {"branch": 3, "at": "q = (1/21, 1/21, 2/13)", "equivalent_wavevectors": 12, "frequency_cm-1": 34, "speed_km_per_s": 3.4, "lifetime_ps": 14, "percent_of_heat": 0.6}, {"branch": 3, "at": "q = (0, 0, 1/13)", "equivalent_wavevectors": 2, "frequency_cm-1": 10, "speed_km_per_s": 2.4, "lifetime_ps": 110, "percent_of_heat": 0.5}], "heat_capacity_weighted_anharmonic_linewidth_percent_of_frequency": 2.1, "that_linewidth_without_four_phonon_scattering_percent": 0.9, "cubic_forces_at_classical_thermal_displacements_percent_of_harmonic": 29, "four_phonon_percent_of_heat_carrying_phonons_scattering": 22, "tunnelling_percent_of_conductivity": 1}, "structure": {"cell": {"a": 3.775, "c": 6.22}, "sites": [["V", "1a", 0, 0, 0], ["Br", "2d", "1/3", "2/3", 0.2415]], "relaxed_in": "r²SCAN+U+rVV10 (U = 1 eV on V)", "starting_structure": "a calculated one from the Materials Project"}, "ground_state": {"method": "r²SCAN+U+rVV10", "program": "dft", "energy_above_hull_meV_per_atom": 0, "magnetic_order": "antiferromagnetic"}, "notes_on_the_results": {"notes": ["The forces are those of the antiferromagnetic state that was calculated, at 0 K. Its spins then have less symmetry than the crystal, so the fit averages the force constants over their domains, and misses the harmonic forces by 3.9%. Heat that the spins carry is left out, and so is their scattering of phonons. That scattering would lower the lattice's part, above all where the spins are disordered. In our test at 300 K, MnF₂, MnO and MnTe, and NiO and Fe₂O₃ with a U, came out at 0.7 to 1.4 times their measured conductivities, but Cr₂O₃ at 3.4 times.", "The conductivity would be 47% higher without four-phonon scattering, and 13% lower in the relaxation-time approximation. The rise without four-phonon scattering is more than those collisions' share suggests, partly since it rests on modes with little other scattering, which are sampled coarsely.", "Our own correction for the longest sound waves, which phono3py's mesh samples poorly, gives 3% of the conductivity.", "By the fitted force constants, the lowest optical mode at Γ is 122 cm⁻¹, moving the atoms mostly perpendicular to c, with 100% of its kinetic energy on Br; and the lowest mode of the waves that double the cell, at A, is 22 cm⁻¹, moving the atoms mostly perpendicular to c, with 75% of its kinetic energy on Br and 25% on V. Under 40 cm⁻¹ the fit can be off by tens of cm⁻¹, and can hide a weak instability. A mode can be low because its atoms are heavy, so these shares needn't show which atom is held most loosely.", "A separate calculation of its harmonic spectrum, by frozen waves, found no imaginary mode at its own wavevectors.", "The remaining notes are on the crystal's structure and ground state.", "In its magnetic order, a distortion strains the crystal by up to 0.5% and shifts atoms by up to 0.03 Å, which is averaged out in the structure that is given."]}, "run_times": {"this_property": ["Drawing of randomly displaced supercells: 1 s on 4 vCPUs (AMD EPYC).", "r²SCAN+U+rVV10 single point, 50 runs (spin-polarised): from 10 s (36 atoms, 4 k-points) to 38 s (60 atoms, 2×2×2 k-mesh) on 16 vCPUs (AMD EPYC), summing to 16 min.", "r²SCAN+U+rVV10 single point, 2 runs (36 atoms, 2 k-points, spin-polarised): 22 to 24 s each on 4 vCPUs (AMD EPYC).", "PBEsol+U single point (12 atoms, 30 k-points, spin-polarised): 9 s on 4 vCPUs (AMD EPYC).", "PBEsol+U relaxation, 2 runs (12 atoms, spin-polarised): 11 s (30 k-points, 9 steps) and 11 s (120 k-points, 2 steps) on 16 vCPUs (AMD EPYC).", "PBEsol+U single point with band energies, 3 runs (12 atoms, 120 k-points, spin-polarised): from 11 s (bands at 17 k-points) to 15 s (bands at 78 k-points) on 16 vCPUs (AMD EPYC), summing to 38 s.", "PBEsol+U DFPT permittivity and Born charges with their ground state (12 atoms, 48 k-points, further k-points of its own for the field's response, spin-polarised): 22 s on 16 vCPUs (AMD EPYC).", "phono3py and FourPhonon, phonon Boltzmann transport with three-phonon scattering and randomly sampled four-phonon processes, after a fit of force constants to given forces (3 atoms, 5,733 three-phonon q-points): 7.1 min on 16 vCPUs (AMD EPYC).", "Together these used 6.5 vCPU-hours."]}}